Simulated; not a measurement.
{"material": "amorphous Sb₄₆Se₅₄", "nominal_atomic_percent": {"Sb": 46.0, "Se": 54.0}, "how_its_cells_were_made": "A learned potential (a NEP) cooled 6 melts of about 100 atoms (starting temperature 1200 K) at 0.7 to 2.1 K/ps, under 0.3 GPa, and another, PET-MAD, annealed them. VASP, in r²SCAN+rVV10 without spin, then relaxed each glass's atoms and volume at 0 K. The melts were cooled under a load, which was chosen to bring six trial glasses near their measured densities. So fast a quench leaves more disorder than a real glass has, and the composition may really crystallise or unmix.", "cell": "Number 5 of 6. One cell's values scatter about the glass's.", "atoms_in_the_cell": {"Sb": 46, "Se": 54}, "structure": {"method": "A learned potential's quench, last relaxed in r²SCAN+rVV10 by our DFT code.", "cubic_cell_side_angstrom": 14.551, "positions_angstrom": {"Sb": [[4.52, 13.33, 12.31], [0.91, 13.72, 2.95], [1.22, 13.71, 9.51], [0.14, 7.96, 6.51], [4.94, 5.52, 0.64], [10.34, 7.23, 3.93], [7.6, 1.11, 4.8], [1.63, 5.13, 5.45], [8.59, 11.52, 10.62], [9.58, 13.88, 1.98], [7.05, 12.6, 6.96], [11.19, 2.82, 12.54], [11.41, 1.66, 4.97], [6.29, 6.1, 11.5], [9.85, 8.29, 12.56], [3.86, 14.04, 3.5], [6.59, 10.83, 14.11], [9.43, 3.17, 1.37], [0.03, 3.11, 9.5], [1.57, 9.95, 11.12], [2.97, 4.05, 11.83], [4.58, 11.22, 2.98], [10.14, 0.41, 8.45], [2.66, 2.5, 4.84], [0.69, 1.38, 14.15], [4.42, 5.87, 5.56], [14.51, 9.72, 2.02], [13.4, 11.43, 5.1], [13.41, 4.65, 2.82], [8.35, 8.87, 6.98], [13.21, 6.03, 8.15], [6.76, 7.54, 3.35], [12.47, 13.39, 11.37], [8.77, 6.78, 0.28], [12.14, 11.52, 14.38], [11.5, 9.32, 8.71], [3.96, 0.79, 7.65], [7.52, 2.66, 10.89], [12.08, 8.57, 0.02], [13.97, 10.49, 7.79], [9.32, 4.3, 8.02], [0.66, 4.29, 13.6], [2.07, 8.0, 8.67], [5.42, 1.5, 14.25], [5.1, 10.01, 9.15], [2.31, 8.47, 0.84]], "Se": [[13.22, 13.96, 8.9], [0.88, 8.45, 13.18], [7.63, 9.16, 10.6], [10.17, 9.48, 5.15], [7.03, 11.55, 2.03], [4.11, 9.87, 11.61], [6.33, 10.29, 6.04], [5.76, 4.22, 9.77], [3.96, 13.28, 6.03], [7.45, 6.67, 5.86], [13.21, 3.57, 5.18], [13.52, 4.34, 11.62], [9.3, 4.72, 10.71], [1.99, 4.77, 9.46], [1.34, 5.52, 2.91], [12.86, 7.62, 10.16], [6.47, 8.0, 0.36], [6.49, 5.0, 2.77], [10.84, 6.27, 7.1], [9.34, 11.76, 7.96], [6.85, 4.53, 13.58], [9.15, 10.64, 13.54], [2.68, 10.56, 8.13], [11.33, 10.8, 10.86], [1.17, 10.66, 4.17], [3.61, 3.18, 0.55], [4.36, 7.09, 7.88], [10.03, 8.74, 1.7], [12.73, 0.83, 13.61], [7.26, 1.34, 2.3], [4.93, 2.73, 6.21], [11.33, 4.56, 14.44], [7.72, 1.41, 8.5], [9.27, 3.18, 5.0], [4.19, 7.83, 3.88], [1.02, 12.55, 11.82], [11.33, 1.45, 2.28], [11.38, 2.73, 8.27], [9.37, 13.64, 4.57], [0.5, 1.71, 2.23], [9.14, 1.59, 13.92], [5.82, 12.56, 9.3], [11.48, 12.04, 2.27], [4.86, 1.27, 11.63], [0.12, 11.7, 0.32], [14.22, 13.91, 5.27], [3.44, 10.84, 0.67], [1.35, 1.35, 10.93], [12.91, 7.1, 3.68], [3.7, 14.13, 0.14], [3.8, 6.47, 12.29], [10.11, 0.01, 11.01], [1.55, 1.58, 7.03], [7.0, 13.28, 13.06]]}}, "density": {"method": "The volume that VASP's r²SCAN+rVV10 gave after the learned potential's quench.", "known_error": "It was about 4% under the measured density in 32 chalcogenide glasses and films.", "g_per_cm3": 5.32}, "thermal_conductivity": {"method": "Calculated by the harmonic theory of Allen and Feldman, in r²SCAN+rVV10 without spin, by our plane-wave PAW DFT code. That relaxed the cell's atoms again at its volume, to 0.003 eV/Å, and found its force constants by perturbation theory, at 300 eV and Γ. They were interpolated to 4×4×4 wavevectors, with the long-ranged forces of the Born charges. A mode's diffusivity sums its couplings to the others by the heat flux, and we gave that sum's delta function a Gaussian's standard deviation of 0.32 meV, which is four spacings of the lower half of the modes. The modes have Bose–Einstein statistics, and the structure is frozen at every temperature. Anharmonicity, the long free paths of sound waves, any electrons' heat and a film's interfaces are left out.", "known_error": "It usually reads low, and it failed its check on changes. For about 35 chalcogenide glasses and films at room temperature, it gave a median of about 0.75 of the measured value, and 0.6 to 1.15 for eight in ten. Most bulk selenides read about 0.7, as did Ge₂Sb₂Te₅, the best-measured film, while one laboratory's films and two Te-rich glasses mostly read high. It followed the changes among bulk Ge–Ga–Se glasses, but among like tellurides it did worse than assuming none. Other temperatures are unchecked, and many such glasses soften or crystallise below 600 K.", "at_300_k_w_per_m_k": 0.171, "along_x_y_and_z_at_300_k_w_per_m_k": [0.173, 0.181, 0.159], "by_temperature_w_per_m_k": {"100 K": 0.152, "150 K": 0.163, "200 K": 0.167, "250 K": 0.17, "300 K": 0.171, "400 K": 0.172, "500 K": 0.173, "600 K": 0.173}}, "dielectric_response": {"method": "Perturbation theory in r²SCAN+rVV10 by our DFT code, on one shifted k-point, with the ions' part from the harmonic modes at Γ. One soft mode can dominate that part in a cell.", "known_error": "These weren't checked against measurements, and defect levels in a quenched cell's gap can inflate them. In 99 chalcogenide cells the electronic constant was a median 6% above that of a method in VASP, and the static one 9%. In this cell, the program warned that the k-points may be too few for this response.", "electronic_dielectric_constant": 11.8, "static_dielectric_constant": 25.7, "mean_born_charges_e": {"Sb": 2.62, "Se": -2.23}}, "notes_on_the_results": {"remarks": ["1 of the 6 melts showed Bragg peaks at first, and ended amorphous only when cooled again, faster."]}, "run_times": ["r²SCAN+rVV10 relaxation, perturbation theory with a field and Allen–Feldman sums in our DFT code (100 atoms): 1,117 s on 16 vCPUs (AMD EPYC)."]}